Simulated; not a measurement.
{"formula": "Sr2Ac2S5", "space_group": "Cmce", "property": "orbital make-up of the electronic states", "method": {"name": "r²SCAN+rVV10, with Löwdin's projections of the states", "program": "our DFT code", "known_error": "In our tests on 61 crystals, our DFT code and VASP agreed within 0.05 eV on a centre and 1 point on a share nine times in ten, but another choice of orbitals often changes a share by 10 to 60% of itself, and typically moves a centre by 0.1 eV, or by 0.3 for an early metal's d and 0.7 for a metal's p."}, "notes": ["Our DFT code projects the states on free atoms' orbitals, made orthogonal by Löwdin's method, and our own script averages over energy, so counts and shares are approximate.", "A shell's centre is the mean energy of the middle 80% of its filled states, over all its element's atoms, and its marks are the means around their 10% and 90% points. Its count includes its share of the bonds, so a formally empty shell has one too.", "Energies are from the valence-band top, and states are counted down to −12 eV, or −17 for Ac 6d and S 3p. A shell may have gaps between its marks, so its centre is a mean and needn't be a level. Weight in a distant band can pull a mark far out, and the centre too.", "The shares of the highest filled and the lowest empty state are means over any states that are degenerate with them. Those within 0.3 eV can differ, since a flatter band nearby can outweigh that state.", "The rest of the states lies in shells that aren't named, such as most elements' outer s, or in no orbital, as between the atoms. Most metals' empty p shells aren't projected on, so their neighbours' counts and shares take in part of that weight.", "The empty d shell of Sr is projected on for the shares, and not for the counts.", "The d shells of Sr and Ac are wide enough to take in part of the neighbours' states, so their weight in the filled states can be too high.", "The f shell of Ac is empty in the free atom, so its count is mixed in from other states, and its weight in the filled states depends much on the projection.", "r²SCAN puts the empty f levels of Ac too low, so their share of the lowest empty states can be too high.", "The values leave out spin–orbit coupling.", "The remaining notes are on the crystal's structure and ground state.", "The gap in r²SCAN+rVV10 is typically 20 to 30% too narrow, by our tests."], "values": {"filled_shells": {"Ac 6d": {"electrons_per_atom": 1.9, "centre_eV": null, "lower_mark_eV": null, "upper_mark_eV": -1.0}, "Ac 5f": {"electrons_per_atom": 0.5, "centre_eV": -2.62, "lower_mark_eV": -10.9, "upper_mark_eV": -0.5}, "S 3p": {"electrons_per_atom": 4.9, "centre_eV": -1.55, "lower_mark_eV": -2.8, "upper_mark_eV": -0.5}}, "shares_within_0.3_eV_of_the_valence_band_top_percent": {"S 3p": 90, "Ac 5f": 4, "Sr 4d": 2, "Ac 6d": 2, "the rest": 3}, "shares_within_0.3_eV_of_the_conduction_band_bottom_percent": {"Ac 6d": 69, "Sr 4d": 13, "Ac 5f": 6, "S 3p": 5, "the rest": 7}, "shares_of_the_highest_filled_state_percent": {"S 3p": 93, "Ac 5f": 3, "Sr 4d": 1, "the rest": 3}, "shares_of_the_lowest_empty_state_percent": {"Ac 6d": 67, "Sr 4d": 15, "Ac 5f": 6, "S 3p": 5, "the rest": 8}}, "structure": {"cell": {"a": 14.649, "b": 8.069, "c": 8.128}, "sites": [["Sr", "8d", 0.2011, 0, 0], ["Ac", "8f", 0, 0.1581, 0.3408], ["S", "4a", 0, 0, 0], ["S", "16g", 0.1351, 0.1552, 0.6509]], "relaxed_in": "r²SCAN+rVV10", "starting_structure": "a calculated one from the Alexandria database"}, "ground_state": {"method": "r²SCAN+rVV10", "program": "our DFT code", "energy_above_hull_meV_per_atom": 49, "magnetic_order": "none"}, "notes_on_the_results": {"notes": ["Part of Ac 6d lies far down, among the s bands, which pull its lower mark down to −11.9 eV, and can pull its centre too, which comes out at −3.84 eV, so neither is given as a value."]}, "run_times": {"this_property": ["Our DFT code, r²SCAN+rVV10 single point with density of states, 2 runs (18 atoms, 48 k-points, 448-point k-mesh for the density of states): 41 to 79 s each on 16 vCPUs.", "Of these, the runs added for the analysis of the shells (methods run: r²SCAN+rVV10) used 21 vCPU-minutes.", "Of these, the runs added for the analysis of the band edges (methods run: r²SCAN+rVV10) used 11 vCPU-minutes.", "A calculation may also rest on runs that weren't added for it."]}}